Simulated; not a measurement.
{"formula": "CuZr4Se8", "space_group": "F-43m", "property": "relaxed structure and formation energy", "method": {"name": "r²SCAN", "program": "dft", "known_error": "On compounds other than oxides and halides in our tests, it missed measured formation enthalpies by 0.06 eV per atom and volumes by 1.6% on average. Its competing phases and elements may have used any of our builds. Put on one zero, their energies agreed within 0.13 meV per atom in nine of ten, but about one magnetic run in fifty ended in another state."}, "notes": ["A learned potential took the relaxation's first steps, and DFT finished it. No distortion of lower symmetry was looked for, except any that an order of spins or orbitals brings, so the crystal may be unstable against one.", "The hull is built from a list of measured and predicted phases of these elements, in the same method. Most of those were relaxed by a learned potential and then loosely by DFT, which in a few left the potential's cell as it was.", "In our tests the cohesive energies of 22 transition metals missed by 0.4 eV per atom on average, and a compound carries its elements' errors in proportion.", "The states at the Fermi level are averaged over about 0.1 eV.", "A label such as Se1 counts that element's sites, in the structure's order.", "The formation energy is relative to fcc Cu, ω-Zr (lower in r²SCAN than its usual form) and trigonal Se.", "Our list of phases has no other structure of this formula, so none was compared."], "values": {"formation_energy_eV_per_atom": -1.431, "energy_above_hull_meV_per_atom": 25, "cohesive_energy_eV_per_atom": 5.04, "band_gap_eV": 0.0, "states_at_fermi_level_per_eV_per_atom": 0.31, "unenhanced_sommerfeld_coefficient_mJ_per_K2_per_mol_of_atoms": 0.74, "density_g_per_cm3": 5.47, "volume_Å3_per_atom": 24.74, "magnetic_order": "none", "dimensions_of_bonding": 3, "is_polar": false, "nearest_neighbours_Å": {"Cu–Se": 2.39, "Zr–Se": 2.68}, "neighbours": {"Cu": "4 Se at 2.39 Å [CuSe₄ tetrahedron]", "Zr": "6 Se (3 at 2.68 and 3 at 2.73 Å) [ZrSe₆ octahedron]", "Se1": "1 Cu at 2.39 Å and 3 Zr at 2.73 Å", "Se2": "3 Zr at 2.68 Å"}, "shortest_distances_of_other_pairs_Å": {"Zr–Zr": 3.75}, "lowest_mixture_of_other_formulas": [{"formula": "ZrSe2", "space_group": "P-3m1", "share_of_atoms": 0.923, "formation_energy_eV_per_atom": -1.577, "structure_is_from": "the Materials Project"}, {"formula": "Cu", "share_of_atoms": 0.077}], "energy_above_that_mixture_meV_per_atom": 25}, "structure": {"cell": {"a": 10.876}, "sites": [["Cu", "4a", 0, 0, 0], ["Zr", "16e", 0.378, 0.378, 0.378], ["Se", "16e", 0.1271, 0.1271, 0.1271], ["Se", "16e", 0.6245, 0.6245, 0.6245]], "relaxed_in": "r²SCAN", "before_relaxation": {"source": "a calculated one, made by putting other elements into a structure from the Materials Project or the Crystallography Open Database and relaxing it with the learned potential PET-OMat", "space_group": "F-43m", "cell": {"a": 10.904}, "sites": [["Cu", "4a", 0, 0, 0], ["Zr", "16e", 0.3785, 0.3785, 0.3785], ["Se", "16e", 0.1272, 0.1272, 0.1272], ["Se", "16e", 0.6251, 0.6251, 0.6251]]}}, "notes_on_the_results": {"notes": ["Through its 4 Se, Cu shares corners with 12 Zr. Through its 6 Se, Zr shares edges with 6 Zr, and corners with 3 Cu.", "The relaxed crystal is itself among the listed phases, one built by analogy with a form of CuZr₄S₈.", "No lower state came from starting with parallel spins."]}, "run_times": {"relaxation_and_ground_state": ["The learned potential PET-MAD, first guess at the structure, which DFT may not use (13 atoms): 10 s on 4 vCPUs (AMD EPYC).", "r²SCAN single point, 5 runs (13 atoms): from 15 s (5×5×5 k-mesh, light settings) to 32 s (7×7×7 k-mesh) on 4 vCPUs (Intel Xeon), summing to 1.8 min.", "r²SCAN relaxation (13 atoms, 5×5×5 k-mesh, 6 steps): 27 s on 4 vCPUs (Intel Xeon 6975P-C).", "r²SCAN single point with band energies (13 atoms, 5×5×5 k-mesh, bands at 47 k-points): 67 s on 4 vCPUs (Intel Xeon Platinum 8175M).", "Together these used 14 vCPU-minutes."]}}